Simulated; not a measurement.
{"formula": "Na4Mn2O5", "space_group": "Fddd", "property": "lattice thermal conductivity", "of": {"temperature_K": 300}, "method": {"name": "the phonons' Boltzmann equation with three-phonon, four-phonon and isotope scattering but none by spins, and wave-like tunnelling between branches, on forces from r²SCAN+U", "program": "The DFT code, phono3py 4.13 and FourPhonon 1.3, with our own scripts for the force constants", "known_error": "Our test against measurement left out runs that failed such a check."}, "notes": ["The forces are those of the antiferromagnetic state that was calculated, at 0 K. Heat that the spins carry is left out, and so is their scattering of phonons. That scattering would lower the lattice's part, above all where the spins are disordered. In our test at 300 K, MnF₂, MnO and MnTe, and NiO and Fe₂O₃ with a U, came out at 0.7 to 1.4 times their measured conductivities, but Cr₂O₃ at 3.4 times.", "An element's sites are numbered in the order in which the structure lists them.", "Wavevectors q are in the reciprocal axes of the conventional cell.", "The remaining notes are on the crystal's structure and ground state.", "In our tests on oxides, the gap in r²SCAN with a U missed measured ones by 0.5 eV on average, and was about as often too wide as too narrow.", "r²SCAN+U can choose the wrong magnetic order, or give one to a crystal that really has none."], "caution": "Some of these results are doubtful; see the notes after them.", "values": {"conductivity_W_per_m_K": null}, "structure": {"origin_choice": 2, "cell": {"a": 5.738, "b": 9.353, "c": 19.584}, "sites": [["Na", "32h", 0.1214, 0.3746, 0.4651], ["Mn", "16f", 0.125, 0.3462, 0.125], ["O", "8a", 0.125, 0.125, 0.125], ["O", "16g", 0.125, 0.125, 0.3096], ["O", "16g", 0.125, 0.125, 0.4414]], "relaxed_in": "r²SCAN+U (U = 1.7 eV on Mn)", "starting_structure": "a measured one from the Crystallography Open Database"}, "ground_state": {"method": "r²SCAN+U", "program": "dft", "energy_above_hull_meV_per_atom": 0, "magnetic_order": "antiferromagnetic"}, "notes_on_the_results": {"notes": ["The conductivity isn't settled, since the mesh of phonons is too coarse for it.", "The solution itself came to 9.20 W/(m K), as a mean over directions. That and the figures below may be far off, and count as no values. The force constants were fitted to the forces in 64 randomly displaced supercells, with Born charges found by perturbation theory with PBEsol+U, on the crystal as relaxed in that, with a U of 3.9 eV on Mn.", "By direction, the solution came to 15.2 W/(m K) along a, 4.97 along b and 7.40 along c.", "The heat capacity is 2.81 MJ/(m³ K). In displacements as large as classical thermal motion's, the cubic forces are 18% of the harmonic ones. The strongest bonds set that figure, which says little of a loosely held atom. Over all the modes, most of which carry little heat, the phonons' widths are on average 1.7% of their frequencies. Four-phonon collisions make 7% of the scattering of those that carry the heat.", "Half of the heat is carried by phonons below 95 cm⁻¹, and nine tenths below 224, in a spectrum that reaches 644. Half is carried by free paths of over 29 nm, in modes that hold 1.4% of the heat capacity. Half is carried by phonons that are faster than 3.8 km/s, and half by those that live longer than 6.5 ps. These medians follow whichever modes still carry the heat, so more scattering can raise them. Those figures are of the mean over directions. In the worst one, half of the heat is carried by modes that hold 0.47% of the heat capacity, and the carriers' velocities have a median component that way of 2.8 km/s, and their lifetimes a median of 5.2 ps. In the best, those are 1.0%, 3.2 km/s and 5.8 ps.", "By frequency, in steps of 50 cm⁻¹ from zero, the shares of the heat are 19, 37, 23, 8, 4, 2 and 2%, with 4% above 350. By branch, counted from the lowest at each wavevector, the first 6 carry 27, 19, 18, 8, 7 and 2%, and the other 60 together 19%.", "These are the 8 modes with the largest shares of the heat on this mesh of 252 wavevectors, each with its number of equivalent wavevectors, its frequency, speed and lifetime, and their joint share: branch 1 at q = (0, 0, 1/3), ×2, 22 cm⁻¹, 3.9 km/s, 170 ps, 3.6%; branch 3 at q = (1/7, 0, 0), ×2, 68 cm⁻¹, 7.8 km/s, 22 ps, 3.3%; branch 1 at q = (1/7, 0, 1/3), ×4, 34 cm⁻¹, 3.4 km/s, 58 ps, 2.7%; branch 2 at q = (0, 1/3, 0), ×2, 46 cm⁻¹, 3.8 km/s, 46 ps, 2.4%; branch 3 at q = (0, 0, 1/3), ×2, 40 cm⁻¹, 7.0 km/s, 35 ps, 2.4%; branch 2 at q = (1/7, 0, 1/3), ×4, 44 cm⁻¹, 4.4 km/s, 26 ps, 2.0%; branch 3 at q = (1/7, 0, 1/3), ×4, 76 cm⁻¹, 7.5 km/s, 8.7 ps, 1.9%; branch 1 at q = (1/7, 0, 0), ×2, 27 cm⁻¹, 3.2 km/s, 70 ps, 1.8%. The modes nearest Γ also stand for the longer waves that the mesh misses, so their shares, and those of the lowest frequencies, depend on the mesh.", "It would be 9% higher without four-phonon scattering, the same with one isotope of each element, and 4% higher by relaxation times. Tunnelling between modes gives 7% of it, or 0.66 W/(m K), which is left out of the shares of the heat above. Our own correction for the longest sound waves, which phono3py's mesh samples poorly, gives 9% of the conductivity. In grains of 100 nm, whose walls scatter every phonon, it is 6.50 W/(m K), or 71% as much. That includes 0.65 W/(m K) of tunnelling, which was calculated again with the walls' scattering added to the modes' widths. Of the heat in those grains, tunnelling aside, half is carried below 109 cm⁻¹ and nine tenths below 262, and the lowest three branches carry 54%. With tunnelling, the conductivity within such a grain is 11.3 W/(m K) along a, 3.70 along b and 4.46 along c. Tunnelling isn't calculated again for the mean values without four-phonon scattering and with one isotope of each element, but is held at 0.66 W/(m K).", "By the fitted force constants, the lowest optical mode at Γ is 99 cm⁻¹, moving the atoms mostly along a, with 56% of its kinetic energy on Mn, 31% on O (17% on O2 and 14% on O3) and 13% on Na; and the lowest mode of the waves that double the cell, at the zone-boundary point q = (0, 0, 1), is 65 cm⁻¹, moving the atoms mostly along a, with 43% of its kinetic energy on Mn, 29% on Na and 27% on O (13% on O2 and 11% on O3). A mode can be low because its atoms are heavy, so these shares needn't show which atom is held most loosely.", "A separate calculation of its harmonic spectrum, by frozen waves, found no imaginary mode at its own wavevectors."]}, "run_times": {"this_property": ["Drawing of randomly displaced supercells: 2 s on 4 vCPUs (AMD EPYC).", "r²SCAN+U single point, 68 runs (spin-polarised): from 18 s (66 atoms, 6 k-points) to 63 s (110 atoms, 6 k-points) on 16 vCPUs (AMD EPYC), summing to 41 min.", "PBEsol+U single point, 4 runs (22 atoms, spin-polarised): from 12 s (20 k-points, light settings) to 21 s (48 k-points) on 4 vCPUs (AMD EPYC), summing to 65 s.", "PBEsol+U single point (22 atoms, 189 k-points, spin-polarised): 19 s on 16 vCPUs (AMD EPYC).", "PBEsol+U search for the lowest filling of the orbitals, 2 runs (22 atoms, 15 k-points, spin-polarised, light settings): 12 s each on 4 vCPUs (AMD EPYC).", "PBEsol+U relaxation (22 atoms, 48 k-points, spin-polarised, 5 steps): 15 s on 16 vCPUs (AMD EPYC).", "PBEsol+U single point with band energies, 3 runs (22 atoms, 189 k-points, spin-polarised): from 23 s (bands at 40 k-points) to 27 s (bands at 61 k-points) on 16 vCPUs (AMD EPYC), summing to 76 s.", "PBEsol+U DFPT permittivity and Born charges with their ground state (22 atoms, 75 k-points, further k-points of its own for the field's response, spin-polarised): 64 s on 16 vCPUs (AMD EPYC).", "phono3py and FourPhonon, phonon Boltzmann transport with three-phonon scattering and randomly sampled four-phonon processes, after a fit of force constants to given forces (22 atoms, 252 three-phonon q-points): 6.5 min on 16 vCPUs (AMD EPYC).", "Together these used 14 vCPU-hours."]}}